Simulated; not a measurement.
{"formula": "Y5Ir2Ag2", "space_group": "Cmce", "property": "electric field gradients and quadrupole couplings", "method": {"name": "r²SCAN", "program": "dft", "known_error": "These runs use's own PAW data, which differ from the ground state's."}, "notes": ["The gradients are for atoms at rest. Vzz is the tensor's principal value of largest size. A coupling is the size of eQVzz/h, for the isotope's tabulated quadrupole moment Q (Stone, IAEA, INDC(NDS)-0833, 2021). A site's number counts its element's sites in the structure's order.", "Spin–orbit coupling is left out, which can move the gradients at and beside Ir. In our tests it moved some heavy elements' by next to nothing, and Bi's in Bi₂Se₃ by over half."], "caution": "Some of these results are doubtful; see the notes after them.", "structure": {"cell": {"a": 15.485, "b": 7.401, "c": 7.636}, "sites": [["Y", "4a", 0, 0, 0], ["Y", "16g", 0.1264, 0.1721, 0.3264], ["Ir", "8f", 0, 0.1287, 0.6318], ["Ag", "8d", 0.212, 0, 0]], "relaxed_in": "r²SCAN", "starting_structure": "a calculated one from the Alexandria database"}, "values": {"sites": {"Y1": {"Vzz_1e21_V_per_m2": 5.27, "asymmetry": 0.28}, "Y2": {"Vzz_1e21_V_per_m2": -2.33, "asymmetry": 0.26}, "Ir": {"Vzz_1e21_V_per_m2": -15.0, "asymmetry": 0.85, "Vzz_axis": "towards a neighbouring Ir", "isotope": "191Ir", "quadrupole_coupling_size_MHz": 296, "highest_NQR_line_MHz": 165}, "Ag": {"Vzz_1e21_V_per_m2": -4.36, "asymmetry": 0.61}}}, "ground_state": {"method": "r²SCAN", "program": "dft", "energy_above_hull_meV_per_atom": 49, "magnetic_order": "none"}, "notes_on_the_results": {"notes": ["By Löwdin's projections in the DFT code, Ir's d orbitals hold 8.20 electrons, and dxy + dx²−y² − (dxz + dyz)/2 − dz² is +0.04, with z along the axis of Vzz. These counts move charge from anions to cations, so they compare only between sites with like neighbours, and to about 0.03 electron. A positive imbalance makes Vzz more positive, but uneven p orbitals, which aren't counted, often outweigh it.", "The gradient at Ir is less sure than the known error says.", "At Y1, Y2 and Ag, a coarser mesh of k-points may change the gradient by up to a quarter, or by 0.04 × 10²¹ V/m² where it is small.", "Where the asymmetry is near 1, Vzz's sign and axis say little."]}, "run_times": {"this_property": ["r²SCAN single point with electric field gradients (18 atoms, 560 k-points): 48 s on 16 vCPUs (Intel Xeon).", "r²SCAN single point with electric field gradients on a coarser k-mesh as a check (18 atoms, 200 k-points): 52 s on 4 vCPUs (Intel Xeon).", "r²SCAN single point (18 atoms, 200 k-points): 44 s on 16 vCPUs (Intel Xeon).", "Together these used 28 vCPU-minutes."]}}